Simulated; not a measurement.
{"formula": "Y5Pb3", "space_group": "P6_3/mcm", "property": "relaxed structure and ground state", "method": {"name": "SCAN", "program": "VASP 6.6.1", "in_general": "The crystal is relaxed with density functional theory in VASP, a plane-wave PAW code, using SCAN, a meta-GGA functional, with spin. DFT starts from a learned potential's guess (PET-MAD or PET-OMat) where that lies near the starting structure, and from the starting structure too where the guess goes far. A few collinear magnetic orders are tried wherever a moment survives, and the relaxation keeps the starting symmetry unless such an order lowers it. All this is at 0 K, for perfectly ordered crystals, without zero-point energy, spin–orbit coupling, a Hubbard U or long-range dispersion forces. VASP gives the energies, forces and stresses, and our own optimiser moves the atoms and the cell, with the stress corrected for the finite cutoff."}, "values": {"volume_Å3_per_atom": 29.12, "density_g_per_cm3": 7.6, "formation_energy_eV_per_atom": -0.837, "band_gap_eV": 0.0, "magnetic_order": "none"}, "structure": {"cell": {"a": 8.999, "c": 6.644}, "sites": [["Y", "4d", "1/3", "2/3", 0], ["Y", "6g", 0.2399, 0, 0.25], ["Pb", "6g", 0.6069, 0, 0.25]], "relaxed_in": "SCAN", "starting_structure": "a calculated one from the Materials Project", "before_relaxation": {"space_group": "P6_3/mcm", "cell": {"a": 9.034, "c": 6.658}, "sites": [["Y", "4d", "1/3", "2/3", 0], ["Y", "6g", 0.2389, 0, 0.25], ["Pb", "6g", 0.6065, 0, 0.25]]}}, "notes_on_the_results": {"notes": ["Relaxed Y₅Pb₃: space group P6_3/mcm, 16 atoms in the primitive cell, 29.12 Å³ per atom, 7.60 g/cm³", "Neighbours: Y1 has 6 Pb at 3.23 Å and 8 Y (2 at 3.32 and 6 at 3.87 Å). Y2 has 5 Pb (2 at 3.09, 1 at 3.30 and 2 at 3.60 Å) and 10 Y (2 at 3.74, 4 at 3.87 and 4 at 3.96 Å). Pb has 9 Y at 3.09 to 3.60 Å. The shortest Pb–Pb distance is 3.84 Å.", "Formation energy: −0.837 eV per atom, from hcp Y (space group P6_3/mmc, ferromagnetic in SCAN, unlike the real metal) and fcc Pb (space group Fm-3m).", "Magnetism: no moments. No lower state came from starting with parallel spins.", "Band gap (SCAN): none, so it is a metal. The density of states at the Fermi level, averaged over about 0.1 eV, is 0.53 per eV per atom."]}, "run_times": {"this_calculation": ["VASP, SCAN single point, 3 runs (16 atoms, light settings): from 8.7 min (80 k-points) to 19 min (80 k-points, spin-polarised) on 4 vCPUs (AMD EPYC), summing to 38 min.", "VASP, SCAN single point (16 atoms, 150 k-points): 6.5 min on 16 vCPUs (Intel Xeon).", "The learned potential PET-OMat, finite-difference Hessian to precondition DFT's relaxation (16 atoms): 9 s on 4 vCPUs (AMD EPYC).", "VASP, SCAN relaxation (16 atoms, 80 k-points, 3 steps): 9.0 min on 16 vCPUs (Intel Xeon).", "VASP, SCAN single point with band energies (16 atoms, 150 k-points, bands at 35 k-points): 18 min on 16 vCPUs (AMD EPYC).", "Together these used 11 vCPU-hours."]}}